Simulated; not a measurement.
{"formula": "Au2O(SeO3)2", "space_group": "Pba2", "property": "point defect", "of": {"defect": "S on O's site", "site": ["O", "2a", 0, 0, 0.6879]}, "method": {"name": "r²SCAN+rVV10 supercell at one k-point, searched from several starting structures in PBEsol, corrected for its size, and set against HSE06's band edges", "program": "VASP 6.6.1, with our DFT code for the band edges and the permittivity, and pydefect 0.10.1 for the correction", "known_error": "This sort of defect wasn't checked systematically, but donors' levels deeper than 0.1 eV were 0.4 eV from measured ones on average, and anion vacancies' 0.6 eV; formation energies were 0.5 eV off for Schottky and Frenkel pairs, nearly all in halides, and a like calculation of neutral oxygen vacancies was 0.8 eV off."}, "notes": ["Charges from +2 to −2 were calculated, in a supercell of 88 atoms whose images lie 10.5 Å apart. There, at one mean-value k-point, away from Γ, VASP relaxed 17 defect structures with PBEsol, and then, with r²SCAN+rVV10, the best at each charge that the defect held. A relaxation stops, often at its first step in the second functional, once it is predicted to gain under 4 meV more in the first or 8 meV in the second, and that gain is counted. One that runs out of steps may have up to 50 meV left. The size correction (after Kumagai and Oba) uses a static permittivity of 4.3 to 9.6 by axis. Of three sites it is on the one that is lowest at a charge of 0, by 1.11 and 1.27 eV in PBEsol. Its other charges were started only there, and on another site its levels may differ. Of the four sites that O has, only three were calculated.", "The remaining notes are on the crystal's structure and ground state.", "In our tests on compounds of Rh, Ir, Pd, Pt or Au with oxygen or a halogen, the gap in r²SCAN+rVV10 was typically 30 to 50% narrower than HSE06's, which may itself be too wide."], "caution": "Some of these results are doubtful; see the notes after them.", "structure": {"cell": {"a": 6.911, "b": 11.419, "c": 3.977}, "sites": [["Au", "4c", 0.1927, 0.0645, 0], ["Se", "4c", 0.1059, 0.3271, 0.2644], ["O", "2a", 0, 0, 0.6879], ["O", "4c", 0.0324, 0.2107, 0.0148], ["O", "4c", 0.1223, 0.6247, 0.3614], ["O", "4c", 0.1587, 0.4173, 0.9298]], "relaxed_in": "r²SCAN+rVV10", "starting_structure": "a calculated one from the Materials Project"}, "values": {"host_band_gap_eV": 3.0, "stable_charges": [2, 0], "further_charges_may_be_stable": true, "transition_levels": [{"charges": "+2/0", "above_valence_band_eV": 0.57, "below_conduction_band_eV": 2.43}], "formation_energy_with_fermi_level_at_valence_band_top_eV": {"+2": 3.67, "0": 4.8}, "formation_energy_with_fermi_level_in_mid_gap_eV": 4.8, "growth_for_these_energies": {"chemical_potentials_from_elements_at_0_K_eV": {"S": -4.5, "O": -0.29}, "in_equilibrium_with": ["elemental Au", "solid Au₂O₃ from the Materials Project", "solid AuSO₄ from the Materials Project"]}}, "ground_state": {"method": "r²SCAN+rVV10", "program": "our DFT code", "energy_above_hull_meV_per_atom": 5, "magnetic_order": "none"}, "notes_on_the_results": {"notes": ["Aligned by the mean electrostatic potential, HSE06's valence-band top lies 0.88 eV below r²SCAN+rVV10's, and its conduction-band bottom 0.48 eV above r²SCAN+rVV10's, whose gap is 1.64 eV with the supercell's settings. These values leave out spin–orbit coupling, which widens the ground state's gap by 0.03 eV. Unless it is said below, a deep level stays put while those edges move, so its depth changes by that edge's shift.", "The level (+2/0) takes more than one electron at once, but there the charge +1 lies 0.05 eV higher with its hole self-trapped (and its self-interaction taken out), so near that a negative U isn't shown.", "At a charge of 0, it has 2 Au at 2.27 Å, where O had 2 Au at 1.96 Å, and lies 0.3 Å off the site. At a charge of +2, it has 1 O at 1.60 Å, where O had 2 Au at 1.96 Å (of which 2 Au are now 2.22 to 2.28 Å away), and lies 0.6 Å off the site.", "By these energies the crystal can't form from O₂ at 1000 K and 1 bar (−1.10 eV for O), so, of the growths that its competing phases allow, the one that needs the least of that gas is taken, whether or not it is the best. These energies put the crystal 5 meV per atom above its competing phases of other formulas, which is within the functional's error, so it is taken as level with them, which narrows the chemical potentials' range or fixes them.", "The following capture's numbers are only for information, and aren't settled, since one of its two states is never stable. At a charge of +1 the defect can capture an electron from the conduction-band bottom, which frees 2.47 eV. The atoms then move, by 2.5 amu^½ Å in mass-weighted distance, and give 0.28 eV to phonons, so the emission peaks at 2.20 eV. Of that relaxation, 0.10 eV is the correction for the cell's size, mostly for the ions' polarisation beyond it. The motion and its forces are only those within the cell. By the forces that set off that motion, the phonons' mean energy is 59 meV, and so the Huang–Rhys factor is 4.7. That makes the band 0.30 eV wide at half its height in the cold, and 0.33 eV at 300 K. The two states' parabolas cross 4.3 eV up, which is the classical barrier to capture without light. Any error in HSE06's gap passes into these energies. This capture is at the level (+1/0), 0.52 eV above the valence-band top and 2.47 eV below the conduction-band bottom. That isn't among the levels above, since the state at a charge of +1 misses being stable by 0.05 eV where it comes nearest. In that state the hole traps itself. 67% of its orbital is on one S, with 17% in all on two Au nearby. The S's 4 bonds to Au, of 2.27 to 2.95 Å, change by between −0.04 and +0.13 Å.", "With the Fermi level at the valence-band top, the formation energy is 4.28 eV at a charge of +1. By these runs that charge is never stable.", "The level (+2/0) lies inside r²SCAN's own valence band, and would leave the gap if it moved with that edge to HSE06's. An electron that might trap itself beside it wasn't sought. Only the nearest neighbours are listed, so longer bonds may be left out. HSE06 often makes so wide a gap too narrow, by a few tenths of an eV or, in the widest, by over 2 eV, so levels may lie further from one edge or both than is given, and one just inside the true gap may be missed. The edges' error also passes into the formation energies of charged states, and of those with a shallow or localised carrier."]}, "run_times": {"this_property": ["Our DFT code, r²SCAN single point, 2 runs (22 atoms): 20 s (30 k-points) and 49 s (120 k-points) on 4 vCPUs (AMD EPYC).", "Our DFT code, r²SCAN single point with band energies (22 atoms, 30 k-points, bands at 72 k-points): 19 s on 16 vCPUs (AMD EPYC).", "Our DFT code, r²SCAN single point with band energies, 3 runs (22 atoms): from 22 s (30 k-points, bands at 8 k-points) to 32 s (30 k-points, bands at 26 k-points) on 4 vCPUs (AMD EPYC), summing to 81 s.", "Our DFT code, HSE06 single point with band energies (22 atoms, 30 k-points, bands at 2 k-points): 1.9 min on 16 vCPUs (AMD EPYC).", "Our DFT code, r²SCAN DFPT Γ-point phonons, permittivity and Born charges with their ground state (22 atoms, 48 k-points, further k-points of its own for the field's response): 12 min on 4 vCPUs (Intel Xeon Platinum 8124M).", "pydefect, finite-size charge corrections, 18 runs: 2 to 5 s each on 4 vCPUs, summing to 50 s.", "Its runs, timed or not, include those on the perfect crystal, and any on an element, but not those behind its hull of competing phases."]}}